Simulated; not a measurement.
{"formula": "Rb3IBrF", "space_group": "C2/m", "property": "orbital make-up of the electronic states", "method": {"name": "r²SCAN+rVV10, with Löwdin's projections of the states", "program": "our DFT code", "known_error": "In our tests on 61 crystals, our DFT code and VASP agreed within 0.05 eV on a centre and 1 point on a share nine times in ten, but another choice of orbitals often changes a share by 10 to 60% of itself, and typically moves a centre by 0.1 eV, or by 0.3 for an early metal's d and 0.7 for a metal's p."}, "notes": ["Our DFT code projects the states on free atoms' orbitals, made orthogonal by Löwdin's method, and our own script averages over energy, so counts and shares are approximate.", "A shell's centre is the mean energy of the middle 80% of its filled states, over all its element's atoms, and its marks are the means around their 10% and 90% points. Its count includes its share of the bonds, so a formally empty shell has one too.", "What a shell has below the lowest energy that is counted, as in the 2s bands of N, O and F, is left out, so its count can be short.", "Energies are from the valence-band top, and states are counted down to −12 eV, or −17 for Rb 4p. A shell may have gaps between its marks, so its centre is a mean and needn't be a level. Weight in a distant band can pull a mark far out, and the centre too.", "The shares of the highest filled and the lowest empty state are means over any states that are degenerate with them. Those within 0.3 eV can differ, since a flatter band nearby can outweigh that state.", "These states are calculated without spin–orbit coupling, which would split Br 4p, I 5p and Rb 4p.", "The remaining notes are on the crystal's structure and ground state.", "The gap of a halide in r²SCAN+rVV10 is typically 25 to 35% too narrow, by our tests.", "With spin–orbit coupling a gap in r²SCAN+rVV10 is usually too narrow, so it needn't be nearer the real one than the gap without."], "caution": "Some of these results are doubtful; see the notes after them.", "values": {"filled_shells": {"Rb 4p": {"electrons_per_atom": 6.0, "centre_eV": -8.97, "lower_mark_eV": -9.2, "upper_mark_eV": -8.7}, "I 5p": {"electrons_per_atom": 5.7, "centre_eV": -0.26, "lower_mark_eV": -0.7, "upper_mark_eV": -0.1}, "Br 4p": {"electrons_per_atom": 5.8, "centre_eV": -0.84, "lower_mark_eV": -1.1, "upper_mark_eV": -0.6}, "F 2p": {"electrons_per_atom": 5.9, "centre_eV": -1.0, "lower_mark_eV": -1.2, "upper_mark_eV": -0.8}}, "shares_within_0.3_eV_of_the_valence_band_top_percent": {"I 5p": 89, "Br 4p": 7, "F 2p": 1, "the rest": 3}, "shares_within_0.3_eV_of_the_conduction_band_bottom_percent": {"I 5p": 1, "Br 4p": 1, "the rest": 98}, "shares_of_the_highest_filled_state_percent": {"I 5p": 88, "Br 4p": 9, "F 2p": 1, "the rest": 2}, "shares_of_the_lowest_empty_state_percent": {"the rest": 100}}, "structure": {"cell": {"a": 18.492, "b": 5.381, "c": 9.431, "beta": 104.69}, "sites": [["Rb", "4i", 0.001, 0, 0.271], ["Rb", "4i", 0.348, 0, 0.6602], ["Rb", "4i", 0.3531, 0, 0.1921], ["I", "4i", 0.1493, 0, 0.0741], ["Br", "4i", 0.1537, 0, 0.576], ["F", "4i", 0.4975, 0, 0.7244]], "relaxed_in": "r²SCAN+rVV10", "starting_structure": "a calculated one from the Alexandria database"}, "ground_state": {"method": "r²SCAN+rVV10", "program": "our DFT code", "energy_above_hull_meV_per_atom": 63, "magnetic_order": "none"}, "notes_on_the_results": {"notes": ["The highest energy at which Rb 4p holds most of the states is −8.49 eV, and the next band begins 7.10 eV above that.", "The rest of the states lies in shells that aren't named, such as most elements' outer s, or in no orbital, as between the atoms. At the conduction-band bottom it is so large that the named shells are a poor description. Most metals' empty p shells aren't projected on, so their neighbours' counts and shares take in part of that weight."]}, "run_times": {"this_property": ["Our DFT code, r²SCAN+rVV10 single point with density of states (12 atoms, 75 k-points, 726-point k-mesh for the density of states): 75 s on 16 vCPUs (Intel Xeon)."]}}